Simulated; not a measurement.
{"material": "amorphous B₆₇Ca₃₃ oxide", "nominal_atomic_percent": {"B": 28.69, "Ca": 14.13, "O": 57.17}, "how_its_cells_were_made": "The learned potential PET-MAD-S 1.6 cooled 6 melts of about 99 atoms (starting temperature 2500 to 2900 K) at 68 to 80 K/ps, with its pressure corrected to DFT's, to 45% of their starting temperature, and then to 300 K in a few ps. VASP, in r²SCAN+rVV10 without spin, then relaxed each glass's atoms and volume at 0 K. Springs kept the hot anions from pairing. So fast a quench leaves more disorder than a real glass has, and the composition may really crystallise or unmix.", "cell": "Number 4 of 6. One cell's values scatter about the glass's.", "atoms_in_the_cell": {"B": 30, "Ca": 14, "O": 59}, "structure": {"method": "A learned potential's quench, last relaxed in r²SCAN+rVV10 by our DFT code.", "cubic_cell_side_angstrom": 10.575, "positions_angstrom": {"B": [[4.37, 10.36, 10.26], [7.28, 10.2, 2.21], [10.18, 7.79, 3.03], [0.95, 0.93, 7.3], [1.59, 3.9, 9.85], [4.42, 1.9, 4.2], [6.62, 1.9, 7.3], [2.32, 6.16, 0.04], [8.49, 6.4, 10.54], [3.01, 0.49, 1.32], [0.24, 9.66, 4.66], [9.5, 2.24, 7.87], [7.67, 4.14, 0.63], [5.78, 3.59, 5.34], [9.58, 2.91, 10.01], [1.74, 3.08, 7.44], [1.15, 2.84, 2.99], [4.48, 8.31, 4.03], [4.94, 10.49, 2.98], [4.69, 6.17, 9.44], [6.87, 6.86, 8.7], [8.73, 8.72, 10.3], [3.56, 7.86, 6.15], [8.33, 9.73, 4.59], [0.08, 7.51, 0.38], [2.72, 4.16, 1.5], [1.1, 7.92, 6.34], [5.41, 4.6, 1.54], [1.98, 1.07, 4.59], [9.7, 5.92, 4.56]], "Ca": [[10.23, 0.5, 2.07], [4.29, 2.98, 9.75], [10.06, 3.4, 5.41], [5.45, 7.83, 1.07], [5.97, 9.35, 7.42], [2.26, 8.78, 8.92], [7.28, 0.89, 9.84], [2.23, 8.68, 1.93], [6.89, 4.54, 7.59], [7.21, 6.95, 5.2], [3.93, 5.44, 3.74], [10.54, 4.91, 1.61], [10.44, 5.56, 8.11], [9.34, 9.79, 7.32]], "O": [[3.85, 8.44, 7.3], [6.88, 7.13, 7.4], [3.97, 7.7, 2.95], [2.26, 3.65, 2.81], [7.87, 6.03, 9.22], [4.59, 7.5, 5.21], [7.73, 9.55, 3.36], [2.2, 3.38, 0.43], [3.86, 0.97, 0.3], [1.09, 2.06, 4.17], [5.92, 10.04, 1.93], [10.51, 7.2, 1.87], [0.14, 8.69, 5.72], [7.32, 0.75, 7.37], [6.08, 4.89, 5.43], [1.69, 0.3, 1.22], [9.55, 10.45, 4.64], [0.99, 10.35, 7.91], [8.2, 9.39, 9.28], [4.19, 3.98, 1.47], [8.39, 3.06, 0.13], [2.11, 3.09, 8.77], [9.92, 6.47, 10.28], [1.75, 5.3, 9.62], [6.46, 2.6, 6.06], [9.1, 5.65, 5.75], [5.74, 7.15, 9.47], [3.69, 6.57, 10.29], [4.88, 5.03, 8.8], [0.01, 3.78, 10.01], [1.12, 4.07, 6.81], [9.55, 1.78, 9.2], [6.16, 2.54, 8.42], [4.7, 3.23, 4.55], [0.85, 7.49, 7.57], [3.59, 10.5, 2.45], [10.19, 1.47, 6.95], [8.96, 3.41, 7.55], [1.46, 10.41, 4.78], [5.31, 10.48, 9.31], [9.34, 7.17, 3.94], [2.29, 7.62, 5.64], [10.09, 8.82, 0.08], [4.97, 9.55, 4.13], [3.3, 1.32, 4.68], [3.78, 9.2, 0.07], [1.51, 7.45, 0.09], [5.66, 5.71, 2.24], [8.25, 5.32, 0.95], [7.99, 7.7, 0.4], [0.06, 2.74, 2.22], [10.48, 5.06, 3.9], [7.8, 9.14, 5.68], [8.1, 0.23, 1.35], [0.26, 8.97, 3.3], [6.34, 3.86, 0.78], [1.94, 1.79, 6.9], [2.3, 5.57, 1.4], [5.32, 1.25, 3.43]]}}, "density": {"method": "The volume that VASP's r²SCAN+rVV10 gave after the learned potential's quench.", "known_error": "It was 4% from the measured density (root mean square) in 45 oxide glasses and dense films.", "g_per_cm3": 2.57}, "thermal_conductivity": {"method": "Calculated by the harmonic theory of Allen and Feldman, in r²SCAN+rVV10 without spin, by our plane-wave PAW DFT code. That relaxed the cell's atoms again at its volume, to 0.003 eV/Å, and found its force constants by perturbation theory, at 500 eV and Γ. They were interpolated to 4×4×4 wavevectors, with the long-ranged forces of the Born charges. A mode's diffusivity sums its couplings to the others by the heat flux, and we gave that sum's delta function a Gaussian's standard deviation of 1.7 meV, which is four spacings of the lower half of the modes. The modes have Bose–Einstein statistics, and the structure is frozen at every temperature. Anharmonicity, the long free paths of sound waves, any electrons' heat and a film's interfaces are left out.", "known_error": "It usually reads low, and it failed its check on films. For about 55 bulk oxide glasses at room temperature, it gave a median 0.8 of the measured value, and 0.65 to 1.1 for eight in ten. About a quarter of those were measured as diffusivities, which we multiplied by our own heat capacities. For 19 oxide and nitride films the median was 0.8 too, but that range was 0.5 to 1.6, and it predicted the changes between one laboratory's films no better than assuming none. In–Zn and In–Ga–Zn oxides read 0.45 to 0.75, and no oxide of Hf or Zr could be checked. Other temperatures are nearly unchecked, and the cold values can be much lower still, as Si₃N₄'s was at 100 K.", "at_300_k_w_per_m_k": 0.762, "along_x_y_and_z_at_300_k_w_per_m_k": [0.929, 0.687, 0.671], "by_temperature_w_per_m_k": {"100 K": 0.424, "150 K": 0.559, "200 K": 0.647, "250 K": 0.711, "300 K": 0.762, "400 K": 0.838, "500 K": 0.892, "600 K": 0.93}}, "dielectric_response": {"method": "Perturbation theory in r²SCAN+rVV10 by our DFT code, on a shifted 2×2×2 mesh, with the ions' part from the harmonic modes at Γ. One soft mode can dominate that part in a cell.", "known_error": "These weren't themselves checked against measurements. In 356 oxide cells both constants were a median 2% above those of a method in VASP, whose static constant erred by about 25% against measured oxides. That one was 1.6 to 1.8 times too high for five of nine films with much La or Zr, and only 0.4 to 0.6 of the four highest measured constants, those of Nb₂O₅, SrTa₂O₆, LaLuO₃ and a bismuth borate.", "electronic_dielectric_constant": 2.61, "static_dielectric_constant": 8.19, "mean_born_charges_e": {"B": 2.21, "Ca": 2.38, "O": -1.69}}, "run_times": ["r²SCAN+rVV10 relaxation, perturbation theory with a field and Allen–Feldman sums in our DFT code (103 atoms): 477 s on 16 vCPUs (AMD EPYC)."]}